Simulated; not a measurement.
{"formula": "LaMg5Rh2", "space_group": "Immm", "property": "Bader charges", "method": {"name": "r²SCAN, with Bader's analysis of the density", "program": "our DFT code", "known_error": "In our tests on over 100 crystals, our DFT code's and VASP's mean charges of an element differed by 0.01 e in the median, and by about 0.3 e at most, in perchlorates, where our DFT code's match a calculation with all the electrons."}, "notes": ["Sites are numbered by element in the order of the structure's list, and are given only where an element's atoms differ by 0.05 e or more.", "A Bader charge is not an oxidation state: in a salt it's usually smaller, and in an alloy it also counts how the atoms share the space.", "Our own script averages the atoms' charges, and gives any maximum of the density on a bond between two like atoms of a non-metal or metalloid to those atoms.", "Electrons between the atoms, as in an electride, count as an atom's unless the density has a maximum there."], "values": {"mean_charges_e": {"La": 1.39, "Mg": 1.24, "Rh": -3.79}, "charges_of_unlike_sites_e": {"Mg1": 1.17, "Mg2": 1.26}, "mean_basin_volumes_Å3": {"La": 24.8, "Mg": 9.8, "Rh": 47.6}}, "structure": {"cell": {"a": 4.19, "b": 8.296, "c": 9.738}, "sites": [["La", "2a", 0, 0, 0], ["Mg", "2d", 0.5, 0, 0.5], ["Mg", "8l", 0, 0.1808, 0.3324], ["Rh", "4j", 0.5, 0, 0.2276]], "relaxed_in": "r²SCAN", "starting_structure": "a calculated one from the Alexandria database"}, "ground_state": {"method": "r²SCAN", "program": "our DFT code", "energy_above_hull_meV_per_atom": 16, "magnetic_order": "none"}, "run_times": {"this_property": ["Our DFT code, r²SCAN single point with Bader charges (8 atoms, 576 k-points): 24 s on 4 vCPUs (AMD EPYC)."]}}